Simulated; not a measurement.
{"formula": "MnSn2", "space_group": "I4/mcm", "property": "relaxed structure and ground state", "method": {"name": "r²SCAN+D3", "program": "dft", "in_general": "The crystal is relaxed with density functional theory in a plane-wave PAW code, using r²SCAN+D3, with spin. That is r²SCAN, a meta-GGA functional, with the D3(BJ) correction for dispersion forces. DFT starts from a learned potential's guess (PET-MAD or PET-OMat) where that lies near the starting structure, and from the starting structure too where the guess goes far. A few collinear magnetic orders are tried wherever a moment survives, and the relaxation keeps the starting symmetry unless such an order lowers it. All this is at 0 K, for perfectly ordered crystals, without zero-point energy, spin–orbit coupling or a Hubbard U. D3 adds an attraction between pairs of atoms, whose strength goes by their elements and their numbers of neighbours. It is used with Becke–Johnson damping and without its three-body term. D4 has one, but its pair terms differ too, since they depend on charges and have other fitted numbers. In the binding between layers, chains or molecules, that difference outweighed the triples in about half of 38 crystals that we compared. For some elements the pairs' strength can change abruptly with the number of neighbours, which put steps of up to 75 meV per atom in the energies of their measured crystals as we scaled the cells. Such steps turned up with Cr, Mn, Fe, Co, Ni, Ge, Mo, Tc, Ru, Pd, In, Sn, W, Re, Tl and Pb, though seldom with some of them.", "caveats": ["Grey tin, the reference for Sn, really lies about 0.02 eV per atom below white tin, the metal (Mehl et al., arXiv:2010.07168), and r²SCAN makes that 0.13. So a metal's formation energy can be about 0.1 eV too high for each Sn atom, as our fit to measured intermetallics also finds, with a wide scatter. That changes its energy above competing phases only as far as elemental Sn is one of those competing phases.", "In our tests, without D3, r²SCAN made most magnetic metals' net moments too large, a few by over half. A weak moment can be several times too large, and even a large one may not be real."]}, "notes": ["Grey tin, the reference for Sn, really lies about 0.02 eV per atom below white tin, the metal (Mehl et al., arXiv:2010.07168), and r²SCAN makes that 0.13. So a metal's formation energy can be about 0.1 eV too high for each Sn atom, as our fit to measured intermetallics also finds, with a wide scatter. That changes its energy above competing phases only as far as elemental Sn is one of those competing phases.", "In our tests, without D3, r²SCAN made most magnetic metals' net moments too large, a few by over half. A weak moment can be several times too large, and even a large one may not be real.", "The dispersion term of r²SCAN+D3 can change abruptly with an atom's number of neighbours. As we scaled measured crystals' cells, this put steps of up to 75 meV per atom in the energies of some with Mn, and of up to 6 meV per atom in the energies of some with Sn. We didn't check this crystal or its elements' references for such a step. One could make its cell and energy wrong."], "caution": "Some of these results are doubtful; see the notes after them.", "structure": {"cell": {"a": 6.681, "c": 5.527}, "sites": [["Mn", "4a", 0, 0, 0.25], ["Sn", "8h", 0.1651, 0.6651, 0]], "relaxed_in": "r²SCAN+D3", "starting_structure": "a measured one from the Crystallography Open Database", "before_relaxation": {"space_group": "I4/mcm", "cell": {"a": 6.644, "c": 5.421}, "sites": [["Mn", "4a", 0, 0, 0.25], ["Sn", "8h", 0.1614, 0.6614, 0]]}}, "values": {"volume_Å3_per_atom": 20.56, "density_g_per_cm3": 7.87, "formation_energy_eV_per_atom": -0.029, "band_gap_eV": 0.0, "magnetic_order": "antiferromagnetic", "net_spin_moment_μB_per_formula_unit": 0.0, "largest_atomic_spin_moment_μB": 3.5}, "measured": ["Measured at 157 K: a = 6.644 Å and c = 5.421 Å (Dong and DiSalvo, Acta Crystallographica E, 2005; COD 2207460). The relaxed volume is 3.1% larger. In the measured cell, the relaxed fractional coordinates put every atom within 0.04 Å of its measured place."], "notes_on_the_results": {"notes": ["Relaxed MnSn₂: space group I4/mcm, 6 atoms in the primitive cell, 20.56 Å³ per atom, 7.87 g/cm³", "Neighbours: Mn has 2 Mn at 2.76 Å and 8 Sn at 2.85 Å. Sn has 4 Mn at 2.85 Å and 11 Sn at 3.12 to 3.54 Å.", "Formation energy: −0.029 eV per atom, from antiferromagnetic δ-Mn (space group Im-3m, not its usual form) and grey Sn (space group Fd-3m).", "Magnetism: antiferromagnetic, with no net moment. Spins are opposed in half of the Mn–Mn pairs at 2.76 Å. The moments within atomic spheres, whose radii are about 0.4 of each atom's shortest bond and so grow with it, are Mn ±3.50 μB.", "This is the lowest state found from nine collinear starts. On the structure relaxed from parallel spins, rougher runs with fewer k-points give the states these energies in meV per Mn, by the share of Mn–Mn pairs that are opposed: this order (half at 2.71 Å and all at 4.74 Å), −71; none at 2.71 Å and half at 4.74 Å, −56; parallel, 0; all at 2.71 Å and all at 4.74 Å, +0.3. With each relaxed and with the full k-points, this state lies 85 meV per Mn below parallel spins. The list leaves out further states, from +17.4 up.", "This order shifts atoms by up to 0.03 Å, which is averaged out in the structure above.", "Band gap (r²SCAN+D3): none, so it is a metal. The density of states at the Fermi level, averaged over about 0.1 eV, is 0.36 per eV per atom."]}, "run_times": {"this_calculation": ["r²SCAN+D3 single point, 8 runs (spin-polarised): from 10 s (12 atoms, 128 k-points, light settings) to 30 s (6 atoms, 9×9×9 k-mesh) on 4 vCPUs (AMD EPYC), summing to 2.3 min.", "r²SCAN+D3 single point, 6 runs (spin-polarised): from 7 s (24 atoms, 64 k-points, light settings) to 20 s (12 atoms, 384 k-points) on 16 vCPUs, summing to 75 s.", "r²SCAN+D3 relaxation, 7 runs (spin-polarised): from 8 s (6 atoms, 7×7×7 k-mesh, 5 steps) to 58 s (24 atoms, 192 k-points, 7 steps) on 16 vCPUs, summing to 2.9 min.", "r²SCAN+D3 single point with band energies (24 atoms, 192 k-points, bands at 66 k-points, spin-polarised): 64 s on 16 vCPUs (Intel Xeon).", "s-dftd3, D3 dispersion energies at several volumes (6 atoms): 1 s on 4 vCPUs (AMD EPYC).", "Together these used 93 vCPU-minutes."]}}